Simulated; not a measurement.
{"formula": "Cs2UTeI5", "space_group": "I4mm", "property": "band gap", "method": {"name": "HSE06, without phonons or spin–orbit coupling", "program": "dft", "known_error": "We have no test on such magnets, and in our tests on four magnetic dioxides of actinides HSE06 missed the measured gap by 0.3 eV on average."}, "notes": ["Whether the gap is direct is judged in the zone of the magnetic cell, which is twice as large as the crystal's primitive cell and folds its bands.", "HSE06 with spin–orbit coupling isn't set up here for magnets.", "Spin–orbit coupling, which is left out, splits a partly filled f shell, and may change this gap markedly.", "The remaining notes are on the crystal's structure and ground state.", "The ground state's moments on uranium are the spins alone, without the orbital moments that spin–orbit coupling brings. The real moments on uranium, and their order, may be quite different, or they may vanish.", "The ground state's band edges weren't searched for again with spin–orbit coupling, so its gap with that may be too wide. The ground state's two gaps alone don't show whether spin–orbit coupling has inverted the bands.", "r²SCAN+U can choose the wrong magnetic order, or give one to a crystal that really has none."], "structure": {"cell": {"a": 8.464, "c": 11.877}, "sites": [["Cs", "4b", 0, 0.5, 0], ["U", "2a", 0, 0, 0.242], ["Te", "2a", 0, 0, 0.0041], ["I", "2a", 0, 0, 0.495], ["I", "8c", 0.2509, 0.2509, 0.2497]], "relaxed_in": "r²SCAN+U (U = 1 eV on uranium)", "starting_structure": "a calculated one from the Alexandria database"}, "values": {"band_gap_eV": 1.21, "gap_type": "indirect", "least_direct_gap_eV": 1.27, "band_gap_with_spin_orbit_eV": null, "sizes_of_the_largest_moments_within_atomic_spheres_μB": {"U": 1.66, "Te": 0.23}}, "ground_state": {"method": "r²SCAN+U", "program": "dft", "energy_above_hull_meV_per_atom": 126, "band_gap_eV": 0.62, "band_gap_with_spin_orbit_eV": 0.36, "magnetic_order": "antiferromagnetic"}, "run_times": {"this_property": ["HSE06 single point with band energies, 2 runs (18 atoms, 8 k-points, bands at 6 k-points, spin-polarised): 13 to 26 min each on 32 vCPUs (Intel Xeon).", "PBEsol+U single point, 2 runs (18 atoms, 4 k-points, spin-polarised): 35 to 50 s each on 4 vCPUs (Intel Xeon).", "PBEsol+U search for the lowest filling of the orbitals (18 atoms, 4 k-points, spin-polarised, light settings): 12 min on 4 vCPUs (Intel Xeon).", "Together these used 22 vCPU-hours."]}}